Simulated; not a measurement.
{"formula": "C5H6AgClN2O4", "space_group": "P-1", "property": "effective masses", "method": {"name": "r²SCAN+rVV10 without spin–orbit coupling or phonons, as the bare bands' conductivity masses, averaged over each edge's carriers at 300 K", "program": "The DFT code and BoltzTraP2 26.3.1"}, "notes": ["A carrier's mass is the harmonic mean over directions.", "The distance to the next band is the least at one k-point, among the states within 0.1 eV of the edge.", "Coordinates of k are in the reciprocal axes of the conventional cell.", "The remaining notes are on the crystal's structure and ground state.", "r²SCAN+rVV10 puts Cu's and Ag's filled d levels too high, so such a compound's gap is typically 0.6 to 1.1 eV too narrow, and can close."], "caution": "Some of these results are doubtful; see the notes after them.", "structure": {"cell": {"a": 4.991, "b": 8.864, "c": 9.461, "alpha": 93.17, "beta": 97.54, "gamma": 100.96}, "sites": [["Ag", "1a", 0, 0, 0], ["Ag", "1h", 0.5, 0.5, 0.5], ["C", "2i", 0.0312, 0.1967, 0.3619], ["C", "2i", 0.0272, 0.3895, 0.1942], ["C", "2i", 0.1155, 0.2567, 0.2377], ["C", "2i", 0.1439, 0.5467, 0.7275], ["C", "2i", 0.1398, 0.7321, 0.5659], ["O", "2i", 0.1664, 0.7992, 0.1898], ["O", "2i", 0.3991, 0.056, 0.8424], ["O", "2i", 0.4267, 0.2395, 0.6691], ["O", "2i", 0.4832, 0.6763, 0.084], ["N", "2i", 0.2306, 0.6064, 0.6098], ["N", "2i", 0.274, 0.1843, 0.1565], ["H", "2i", 0.0967, 0.0949, 0.4009], ["H", "2i", 0.0925, 0.4423, 0.1006], ["H", "2i", 0.2147, 0.4438, 0.759], ["H", "2i", 0.2071, 0.7751, 0.4688], ["H", "2i", 0.3776, 0.2522, 0.0896], ["H", "2i", 0.397, 0.1205, 0.2098], ["Cl", "2i", 0.4557, 0.7942, 0.1911]], "relaxed_in": "r²SCAN+rVV10", "starting_structure": "a measured one from the Crystallography Open Database"}, "values": {"electron_mass_mₑ": 3.8, "electron_masses_by_direction_mₑ": {"at 7° from a": 1.5, "at 15° from [111]": 11, "at 11° from [01−1]": 44}, "electron_density_of_states_mass_mₑ": 5.6, "effective_density_of_conduction_states_at_300_K_per_cm3": 3.3e+20, "conduction_bottom_at": "zone-boundary point k = (−0.5, 0.5, 0.5)", "distance_to_the_next_conduction_band_eV": 0.17, "hole_mass_mₑ": 4.0, "hole_masses_by_direction_mₑ": {"at 12° from [111]": 1.6, "at 14° from a": 9.9, "at 10° from [1−11]": 24}, "hole_density_of_states_mass_mₑ": 7.1, "effective_density_of_valence_states_at_300_K_per_cm3": 4.7e+20, "valence_top_at": "zone-boundary point k = (0.5, −0.5, 0)", "distance_to_the_next_valence_band_eV": 0.21}, "ground_state": {"method": "r²SCAN+rVV10", "program": "dft", "energy_above_hull_meV_per_atom": 631, "magnetic_order": "none"}, "notes_on_the_results": {"on_the_method": {"known_error": "We have no test on bands as narrow as its electrons' and holes', whose masses depend strongly on the functional, and whose real carriers often hop as small polarons."}}, "run_times": {"this_property": ["r²SCAN+rVV10 single point with band energies, 5 runs (38 atoms, 30 k-points): from 16 s (bands at 74 k-points) to 44 s (bands at 320 k-points) on 16 vCPUs (AMD EPYC), summing to 2.6 min.", "BoltzTraP2, band interpolation and Boltzmann transport (38 atoms, 5 bands, 590 irreducible k-points): 9 s on 4 vCPUs (AMD EPYC).", "Together these used 42 vCPU-minutes."]}}